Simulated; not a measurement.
{"material": "amorphous B₀.₈Mg₀.₂O₁.₄ on GaN", "family": "amorphous insulators on GaN and silicon carbide", "design": {"channel": "GaN", "host": "B", "guest": "Mg", "share": 0.2, "nitrogen": 0}, "what": "one periodic stack of amorphous B₀.₈Mg₀.₂O₁.₄ and GaN(0001), with two interfaces", "formula": "Ga120Mg12B48H18N120O93", "method": "Quenched from the melt with the learned potential PET-MAD, and partly relaxed in r²SCAN with the channel's inner planes held. The barriers use this stack's line-up, HSE06 edges for the channel, and dielectric-dependent PBE0 edges for the vibrating glass. The channel is two mirrored halves, whose backs are capped with hydrogen and face each other across a gap.", "check_against_measurements": {"summary": "Barriers for holes were compared with 18 photoemission values from three groups, mostly of simple oxides on GaN. A change of insulator within one group's values was 0.63 eV off, against 1.03 eV for predicting no change, but among the metal oxides alone it was hardly better than predicting no change. Barriers for electrons failed the same check (1.6 eV off, no better than no change), and oxynitrides, the interface's own dipole and the other properties are unchecked.", "properties": {"barrier for holes": {"bar": "missed, with an error in a change of 0.63 eV, where 0.5 was allowed and predicting no change gives 1.03", "least_change_taken_as_resolved": "0.65 eV"}}, "failed": {"barrier for electrons": "an error in a change of 1.63 eV, against a bar of 0.50 and 1.60 for predicting no change"}}, "known_limit": "Against 12 measured cases on GaN and SiC, ten of this method's conduction edges were within about 0.8 eV, as often high as low. MgO's was about 3 eV too low, and that of an oxide of Al and Ti 1.5 eV too high. So a change in the barrier for electrons between insulators was no better than predicting none.", "caveats": ["By our own rule, a cell is partly crystallised if its cations' strongest Bragg peak is over half a perfect crystal's. Glassy ones have 0.15 to 0.4 of it, and some lie between.", "The hybrid's gaps of these glasses can miss those of real films by about 2 eV either way. Silica's is 9.9 eV against a measured 8.9 (Afanas'ev and Stesmans, 2000), and MgO's barriers on GaN are 2.3 eV for holes and 0.1 for electrons, against a measured 1.2 and 2.8 (Supardan and colleagues, 2019)."], "quench_ps": 13.8, "partly_crystallised": false, "strongest_bragg_peak_of_the_cations": 0.164, "barriers_ev": {"electrons": 3.656, "holes": 2.129}, "r2scan_gap_at_one_k_point_ev": 2.197, "largest_force_left_ev_angstrom": 0.092, "structure_from_learned_potential": {"lattice_angstrom": [[9.567, 5.524, 0.0], [-9.567, 5.524, 0.0], [0.0, 0.0, 48.539]], "sites_fractional": [["Ga", 0.9977, 0.5025, 0.5789], ["Ga", 0.1682, 0.8348, 0.5766], ["Ga", 0.9975, 0.9998, 0.5796], ["Ga", 0.1663, 0.3334, 0.5791], ["Ga", 0.3313, 0.6678, 0.5786], ["Ga", 0.3331, 0.1674, 0.5767], ["Ga", 0.5036, 0.5073, 0.5777], ["Ga", 0.664, 0.8326, 0.576], ["Ga", 0.4974, 0.0002, 0.5759], ["Ga", 0.6607, 0.3313, 0.5774], ["Ga", 0.8321, 0.6634, 0.5768], ["Ga", 0.8316, 0.1678, 0.5777], ["N", 0.1653, 0.6657, 0.5647], ["N", 0.3319, 0.0014, 0.5635], ["N", 0.1636, 0.165, 0.5656], ["N", 0.3336, 0.5013, 0.5658], ["N", 0.4967, 0.8322, 0.5642], ["N", 0.4981, 0.3384, 0.5643], ["N", 0.6701, 0.6689, 0.5637], ["N", 0.8326, 0.0006, 0.5652], ["N", 0.6655, 0.1682, 0.5645], ["N", 0.8293, 0.4954, 0.5644], ["N", 0.9984, 0.8337, 0.5655], ["N", 0.9999, 0.3363, 0.566], ["Ga", 0.1666, 0.6661, 0.5246], ["Ga", 0.333, 0.0002, 0.5239], ["Ga", 0.166, 0.1663, 0.525], ["Ga", 0.3334, 0.5001, 0.5251], ["Ga", 0.499, 0.8326, 0.5242], ["Ga", 0.5, 0.3344, 0.5243], ["Ga", 0.6672, 0.6665, 0.5239], ["Ga", 0.8339, 0.0002, 0.5247], ["Ga", 0.6669, 0.1673, 0.5243], ["Ga", 0.833, 0.499, 0.5244], ["Ga", 0.9998, 0.8338, 0.5248], ["Ga", 0.0003, 0.3343, 0.5252], ["N", 0.0, 0.5, 0.5113], ["N", 0.1667, 0.8333, 0.5113], ["N", 0.0, 0.0, 0.5113], ["N", 0.1667, 0.3333, 0.5113], ["N", 0.3333, 0.6667, 0.5113], ["N", 0.3333, 0.1667, 0.5113], ["N", 0.5, 0.5, 0.5113], ["N", 0.6667, 0.8333, 0.5113], ["N", 0.5, 0.0, 0.5113], ["N", 0.6667, 0.3333, 0.5113], ["N", 0.8333, 0.6667, 0.5113], ["N", 0.8333, 0.1667, 0.5113], ["Ga", 0.0, 0.5, 0.471], ["Ga", 0.1667, 0.8333, 0.471], ["Ga", 0.0, 0.0, 0.471], ["Ga", 0.1667, 0.3333, 0.471], ["Ga", 0.3333, 0.6667, 0.471], ["Ga", 0.3333, 0.1667, 0.471], ["Ga", 0.5, 0.5, 0.471], ["Ga", 0.6667, 0.8333, 0.471], ["Ga", 0.5, 0.0, 0.471], ["Ga", 0.6667, 0.3333, 0.471], ["Ga", 0.8333, 0.6667, 0.471], ["Ga", 0.8333, 0.1667, 0.471], ["N", 0.1667, 0.6667, 0.4578], ["N", 0.3333, 1.0, 0.4578], ["N", 0.1667, 0.1667, 0.4578], ["N", 0.3333, 0.5, 0.4578], ["N", 0.5, 0.8333, 0.4578], ["N", 0.5, 0.3333, 0.4578], ["N", 0.6667, 0.6667, 0.4578], ["N", 0.8333, 1.0, 0.4578], ["N", 0.6667, 0.1667, 0.4578], ["N", 0.8333, 0.5, 0.4578], ["N", 0.0, 0.8333, 0.4578], ["N", 1.0, 0.3333, 0.4578], ["Ga", 0.1667, 0.6667, 0.4175], ["Ga", 0.3333, 1.0, 0.4175], ["Ga", 0.1667, 0.1667, 0.4175], ["Ga", 0.3333, 0.5, 0.4175], ["Ga", 0.5, 0.8333, 0.4175], ["Ga", 0.5, 0.3333, 0.4175], ["Ga", 0.6667, 0.6667, 0.4175], ["Ga", 0.8333, 1.0, 0.4175], ["Ga", 0.6667, 0.1667, 0.4175], ["Ga", 0.8333, 0.5, 0.4175], ["Ga", 0.0, 0.8333, 0.4175], ["Ga", 1.0, 0.3333, 0.4175], ["N", 0.0, 0.5, 0.4043], ["N", 0.1667, 0.8333, 0.4043], ["N", 0.0, 0.0, 0.4043], ["N", 0.1667, 0.3333, 0.4043], ["N", 0.3333, 0.6667, 0.4043], ["N", 0.3333, 0.1667, 0.4043], ["N", 0.5, 0.5, 0.4043], ["N", 0.6667, 0.8333, 0.4043], ["N", 0.5, 0.0, 0.4043], ["N", 0.6667, 0.3333, 0.4043], ["N", 0.8333, 0.6667, 0.4043], ["N", 0.8333, 0.1667, 0.4043], ["Ga", 0.0, 0.5, 0.364], ["Ga", 0.1667, 0.8333, 0.364], ["Ga", 0.0, 0.0, 0.364], ["Ga", 0.1667, 0.3333, 0.364], ["Ga", 0.3333, 0.6667, 0.364], ["Ga", 0.3333, 0.1667, 0.364], ["Ga", 0.5, 0.5, 0.364], ["Ga", 0.6667, 0.8333, 0.364], ["Ga", 0.5, 0.0, 0.364], ["Ga", 0.6667, 0.3333, 0.364], ["Ga", 0.8333, 0.6667, 0.364], ["Ga", 0.8333, 0.1667, 0.364], ["N", 0.1667, 0.6667, 0.3508], ["N", 0.3333, 1.0, 0.3508], ["N", 0.1667, 0.1667, 0.3508], ["N", 0.3333, 0.5, 0.3508], ["N", 0.5, 0.8333, 0.3508], ["N", 0.5, 0.3333, 0.3508], ["N", 0.6667, 0.6667, 0.3508], ["N", 0.8333, 1.0, 0.3508], ["N", 0.6667, 0.1667, 0.3508], ["N", 0.8333, 0.5, 0.3508], ["N", 0.0, 0.8333, 0.3508], ["N", 1.0, 0.3333, 0.3508], ["H", 0.3333, 1.0, 0.3298], ["H", 0.1667, 0.1667, 0.3298], ["H", 0.3333, 0.5, 0.3298], ["H", 0.5, 0.8333, 0.3298], ["H", 0.6667, 0.6667, 0.3298], ["H", 0.6667, 0.1667, 0.3298], ["H", 0.8333, 0.5, 0.3298], ["H", 0.0, 0.8333, 0.3298], ["H", 1.0, 0.3333, 0.3298], ["Ga", 0.0036, 0.4995, 0.0014], ["Ga", 0.1693, 0.8317, 0.9992], ["Ga", 0.005, 0.0042, 0.9991], ["Ga", 0.1674, 0.332, 0.002], ["Ga", 0.3304, 0.6656, 0.0019], ["Ga", 0.3319, 0.1687, 0.9992], ["Ga", 0.5017, 0.5008, 0.0007], ["Ga", 0.6662, 0.8315, 0.0002], ["Ga", 0.5018, 0.0, 0.0007], ["Ga", 0.6738, 0.3361, 0.0011], ["Ga", 0.8339, 0.6611, 0.9984], ["Ga", 0.8367, 0.1671, 0.9998], ["N", 0.1648, 0.666, 0.0147], ["N", 0.3355, 0.0019, 0.0119], ["N", 0.1686, 0.1668, 0.0154], ["N", 0.3355, 0.5009, 0.0135], ["N", 0.4991, 0.8324, 0.0134], ["N", 0.5043, 0.3337, 0.0121], ["N", 0.6698, 0.6677, 0.0127], ["N", 0.8338, 0.9991, 0.0121], ["N", 0.6669, 0.1656, 0.0133], ["N", 0.8378, 0.5006, 0.0145], ["N", 0.0008, 0.8326, 0.0109], ["N", 0.0015, 0.3318, 0.0144], ["Ga", 0.1658, 0.6665, 0.0541], ["Ga", 0.3333, 0.0005, 0.0529], ["Ga", 0.1667, 0.1664, 0.0542], ["Ga", 0.3335, 0.4998, 0.0538], ["Ga", 0.5001, 0.8333, 0.0537], ["Ga", 0.5003, 0.3329, 0.0531], ["Ga", 0.6678, 0.6671, 0.0531], ["Ga", 0.8342, 0.0004, 0.0529], ["Ga", 0.667, 0.1667, 0.0536], ["Ga", 0.8342, 0.5007, 0.0539], ["Ga", 1.0, 0.8333, 0.0523], ["Ga", 0.0002, 0.333, 0.054], ["N", 0.0, 0.5, 0.0667], ["N", 0.1667, 0.8333, 0.0667], ["N", 0.0, 0.0, 0.0667], ["N", 0.1667, 0.3333, 0.0667], ["N", 0.3333, 0.6667, 0.0667], ["N", 0.3333, 0.1667, 0.0667], ["N", 0.5, 0.5, 0.0667], ["N", 0.6667, 0.8333, 0.0667], ["N", 0.5, 0.0, 0.0667], ["N", 0.6667, 0.3333, 0.0667], ["N", 0.8333, 0.6667, 0.0667], ["N", 0.8333, 0.1667, 0.0667], ["Ga", 0.0, 0.5, 0.107], ["Ga", 0.1667, 0.8333, 0.107], ["Ga", 0.0, 0.0, 0.107], ["Ga", 0.1667, 0.3333, 0.107], ["Ga", 0.3333, 0.6667, 0.107], ["Ga", 0.3333, 0.1667, 0.107], ["Ga", 0.5, 0.5, 0.107], ["Ga", 0.6667, 0.8333, 0.107], ["Ga", 0.5, 0.0, 0.107], ["Ga", 0.6667, 0.3333, 0.107], ["Ga", 0.8333, 0.6667, 0.107], ["Ga", 0.8333, 0.1667, 0.107], ["N", 0.1667, 0.6667, 0.1202], ["N", 0.3333, 1.0, 0.1202], ["N", 0.1667, 0.1667, 0.1202], ["N", 0.3333, 0.5, 0.1202], ["N", 0.5, 0.8333, 0.1202], ["N", 0.5, 0.3333, 0.1202], ["N", 0.6667, 0.6667, 0.1202], ["N", 0.8333, 1.0, 0.1202], ["N", 0.6667, 0.1667, 0.1202], ["N", 0.8333, 0.5, 0.1202], ["N", 0.0, 0.8333, 0.1202], ["N", 1.0, 0.3333, 0.1202], ["Ga", 0.1667, 0.6667, 0.1605], ["Ga", 0.3333, 1.0, 0.1605], ["Ga", 0.1667, 0.1667, 0.1605], ["Ga", 0.3333, 0.5, 0.1605], ["Ga", 0.5, 0.8333, 0.1605], ["Ga", 0.5, 0.3333, 0.1605], ["Ga", 0.6667, 0.6667, 0.1605], ["Ga", 0.8333, 1.0, 0.1605], ["Ga", 0.6667, 0.1667, 0.1605], ["Ga", 0.8333, 0.5, 0.1605], ["Ga", 0.0, 0.8333, 0.1605], ["Ga", 1.0, 0.3333, 0.1605], ["N", 0.0, 0.5, 0.1737], ["N", 0.1667, 0.8333, 0.1737], ["N", 0.0, 0.0, 0.1737], ["N", 0.1667, 0.3333, 0.1737], ["N", 0.3333, 0.6667, 0.1737], ["N", 0.3333, 0.1667, 0.1737], ["N", 0.5, 0.5, 0.1737], ["N", 0.6667, 0.8333, 0.1737], ["N", 0.5, 0.0, 0.1737], ["N", 0.6667, 0.3333, 0.1737], ["N", 0.8333, 0.6667, 0.1737], ["N", 0.8333, 0.1667, 0.1737], ["Ga", 0.0, 0.5, 0.214], ["Ga", 0.1667, 0.8333, 0.214], ["Ga", 0.0, 0.0, 0.214], ["Ga", 0.1667, 0.3333, 0.214], ["Ga", 0.3333, 0.6667, 0.214], ["Ga", 0.3333, 0.1667, 0.214], ["Ga", 0.5, 0.5, 0.214], ["Ga", 0.6667, 0.8333, 0.214], ["Ga", 0.5, 0.0, 0.214], ["Ga", 0.6667, 0.3333, 0.214], ["Ga", 0.8333, 0.6667, 0.214], ["Ga", 0.8333, 0.1667, 0.214], ["N", 0.1667, 0.6667, 0.2272], ["N", 0.3333, 1.0, 0.2272], ["N", 0.1667, 0.1667, 0.2272], ["N", 0.3333, 0.5, 0.2272], ["N", 0.5, 0.8333, 0.2272], ["N", 0.5, 0.3333, 0.2272], ["N", 0.6667, 0.6667, 0.2272], ["N", 0.8333, 1.0, 0.2272], ["N", 0.6667, 0.1667, 0.2272], ["N", 0.8333, 0.5, 0.2272], ["N", 0.0, 0.8333, 0.2272], ["N", 1.0, 0.3333, 0.2272], ["H", 0.3333, 1.0, 0.2482], ["H", 0.1667, 0.1667, 0.2482], ["H", 0.3333, 0.5, 0.2482], ["H", 0.5, 0.8333, 0.2482], ["H", 0.6667, 0.6667, 0.2482], ["H", 0.6667, 0.1667, 0.2482], ["H", 0.8333, 0.5, 0.2482], ["H", 0.0, 0.8333, 0.2482], ["H", 1.0, 0.3333, 0.2482], ["O", 0.5512, 0.5577, 0.6158], ["O", 0.7872, 0.1911, 0.7472], ["O", 0.5286, 0.9807, 0.9614], ["O", 0.688, 0.0835, 0.7908], ["Mg", 0.932, 0.6487, 0.6897], ["B", 0.8546, 0.342, 0.9612], ["B", 0.5422, 0.9613, 0.7844], ["O", 0.5367, 0.8815, 0.7095], ["O", 0.4239, 0.4372, 0.7216], ["B", 0.2113, 0.9252, 0.7719], ["O", 0.8454, 0.017, 0.65], ["O", 0.2954, 0.1862, 0.9632], ["O", 0.4698, 0.0434, 0.7269], ["B", 0.7506, 0.4979, 0.9473], ["O", 0.4859, 0.322, 0.652], ["O", 0.3179, 0.6475, 0.6163], ["B", 0.0267, 0.7115, 0.8774], ["O", 0.363, 0.5102, 0.9236], ["B", 0.5728, 0.3822, 0.7751], ["O", 0.0255, 0.1836, 0.8252], ["Mg", 0.6145, 0.8735, 0.6751], ["O", 0.7928, 0.8623, 0.758], ["O", 0.1885, 0.6617, 0.9253], ["Mg", 0.5847, 0.3051, 0.901], ["O", 0.0432, 0.0631, 0.9633], ["Mg", 0.7247, 0.9774, 0.8206], ["O", 0.8819, 0.0914, 0.9008], ["B", 0.448, 0.7134, 0.809], ["B", 0.7779, 0.0758, 0.6363], ["B", 0.0482, 0.3165, 0.8282], ["B", 0.5106, 0.9464, 0.7301], ["O", 0.0005, 0.9906, 0.6178], ["B", 0.9575, 0.4712, 0.837], ["O", 0.5409, 0.9131, 0.7559], ["O", 0.8926, 0.0953, 0.7757], ["B", 0.6868, 0.1517, 0.8638], ["B", 0.8992, 0.989, 0.7617], ["O", 0.1725, 0.3134, 0.9637], ["O", 0.1652, 0.3183, 0.6162], ["O", 0.6216, 0.3287, 0.6155], ["O", 0.6997, 0.4946, 0.7758], ["O", 0.305, 0.0683, 0.7669], ["O", 0.812, 0.6183, 0.9619], ["O", 0.7229, 0.6151, 0.8412], ["O", 0.1813, 0.432, 0.8252], ["B", 0.8602, 0.189, 0.7235], ["O", 0.8618, 0.0739, 0.7161], ["O", 0.1466, 0.8099, 0.8918], ["O", 0.2258, 0.6481, 0.6611], ["B", 0.596, 0.6877, 0.6269], ["O", 0.6971, 0.4672, 0.9228], ["Mg", 0.6666, 0.4994, 0.6388], ["O", 0.6883, 0.0411, 0.8566], ["B", 0.1701, 0.1834, 0.9615], ["O", 0.4248, 0.2257, 0.7194], ["O", 0.7309, 0.7956, 0.6961], ["O", 0.4837, 0.6177, 0.8043], ["Mg", 0.3341, 0.4211, 0.798], ["O", 0.2119, 0.9489, 0.656], ["B", 0.5221, 0.9566, 0.6352], ["Mg", 0.6357, 0.8116, 0.7337], ["O", 0.3218, 0.6835, 0.8218], ["O", 0.7031, 0.7846, 0.87], ["Mg", 0.1722, 0.4626, 0.9386], ["B", 0.1182, 0.6873, 0.9055], ["B", 0.3768, 0.0849, 0.7207], ["O", 0.7449, 0.8172, 0.8216], ["O", 0.0114, 0.5178, 0.6829], ["B", 0.1485, 0.1537, 0.7584], ["O", 0.8355, 0.6349, 0.6154], ["B", 0.7865, 0.1256, 0.7706], ["B", 0.1294, 0.4988, 0.7711], ["O", 0.258, 0.1742, 0.6706], ["O", 0.7396, 0.3678, 0.963], ["B", 0.9492, 0.6273, 0.6254], ["B", 0.2267, 0.7153, 0.9521], ["B", 0.9581, 0.0034, 0.6427], ["O", 0.913, 0.7426, 0.7895], ["Mg", 0.6978, 0.6886, 0.7878], ["O", 0.8248, 0.1608, 0.6151], ["O", 0.0082, 0.8177, 0.7116], ["O", 0.9378, 0.3363, 0.834], ["B", 0.6993, 0.6959, 0.6764], ["B", 0.724, 0.7459, 0.8455], ["B", 0.4386, 0.509, 0.9424], ["B", 0.1954, 0.3745, 0.6412], ["O", 0.7487, 0.6075, 0.6734], ["O", 0.4425, 0.0021, 0.7893], ["B", 0.0207, 0.8604, 0.7988], ["B", 0.4853, 0.5015, 0.7462], ["O", 0.5666, 0.6345, 0.7505], ["B", 0.4354, 0.113, 0.7793], ["B", 0.5977, 0.9101, 0.95], ["Mg", 0.7121, 0.9332, 0.8893], ["B", 0.3232, 0.707, 0.6405], ["O", 0.1571, 0.884, 0.7974], ["O", 0.6487, 0.84, 0.9621], ["O", 0.0925, 0.5811, 0.8376], ["O", 0.5977, 0.9489, 0.9224], ["O", 0.4904, 0.0009, 0.613], ["B", 0.9667, 0.2171, 0.9057], ["Mg", 0.93, 0.9482, 0.7065], ["B", 0.4868, 0.2647, 0.6258], ["O", 0.2887, 0.6478, 0.9647], ["B", 0.4194, 0.3268, 0.8521], ["O", 0.6818, 0.2536, 0.8727], ["B", 0.8394, 0.609, 0.845], ["O", 0.3177, 0.3975, 0.6545], ["Mg", 0.8974, 0.5816, 0.7637], ["O", 0.6398, 0.8085, 0.6136], ["O", 0.4578, 0.4009, 0.768], ["B", 0.9394, 0.4405, 0.7073], ["O", 0.8959, 0.5128, 0.7226], ["O", 0.6065, 0.6991, 0.6562], ["O", 0.0325, 0.025, 0.7515], ["O", 0.1516, 0.8338, 0.75], ["O", 0.182, 0.8337, 0.6138], ["O", 0.2235, 0.2312, 0.7369], ["O", 0.9547, 0.7246, 0.8569], ["O", 0.6493, 0.0327, 0.6497], ["O", 0.4553, 0.3178, 0.8761], ["B", 0.2023, 0.5691, 0.8283], ["B", 0.1376, 0.8356, 0.639], ["B", 0.1331, 0.8796, 0.7245], ["O", 0.4389, 0.8335, 0.6493], ["O", 0.1034, 0.3995, 0.656], ["O", 0.2296, 0.4763, 0.7692], ["O", 0.3759, 0.3282, 0.8282], ["O", 0.5343, 0.8553, 0.8034], ["O", 0.8256, 0.2082, 0.9632], ["B", 0.3516, 0.2977, 0.6588], ["O", 0.999, 0.5888, 0.8919], ["O", 0.5126, 0.5115, 0.9627], ["O", 0.9266, 0.3121, 0.7088], ["B", 0.0703, 0.1173, 0.8066], ["O", 0.1964, 0.8083, 0.9626], ["O", 0.9877, 0.4561, 0.963], ["B", 0.1133, 0.5181, 0.6656], ["O", 0.847, 0.4917, 0.8379], ["O", 0.5305, 0.1368, 0.923], ["B", 0.5468, 0.0407, 0.9328], ["O", 0.5407, 0.2472, 0.781], ["O", 0.0155, 0.9783, 0.8092], ["O", 0.3645, 0.1805, 0.614], ["O", 0.2415, 0.9947, 0.7124], ["B", 0.3555, 0.2948, 0.7261], ["O", 0.0152, 0.7183, 0.6485], ["O", 0.1639, 0.2002, 0.7856], ["O", 0.9895, 0.5388, 0.6163], ["O", 0.0519, 0.3439, 0.9095], ["O", 0.0281, 0.5187, 0.7751], ["B", 0.1707, 0.0381, 0.6645], ["O", 0.0263, 0.9943, 0.6667]]}, "structure_after_r2scan": {"lattice_angstrom": [[9.567, 5.524, 0.0], [-9.567, 5.524, 0.0], [0.0, 0.0, 48.539]], "sites_fractional": [["Ga", 0.9975, 0.5035, 0.5791], ["Ga", 0.1681, 0.836, 0.5768], ["Ga", 0.9977, 0.0005, 0.5794], ["Ga", 0.166, 0.3344, 0.5794], ["Ga", 0.3307, 0.6684, 0.5793], ["Ga", 0.3329, 0.1684, 0.5769], ["Ga", 0.5036, 0.5088, 0.5779], ["Ga", 0.6633, 0.8336, 0.5759], ["Ga", 0.4975, 0.0007, 0.5766], ["Ga", 0.6603, 0.3316, 0.5773], ["Ga", 0.8318, 0.6644, 0.5767], ["Ga", 0.8314, 0.1685, 0.5777], ["N", 0.1652, 0.6668, 0.5648], ["N", 0.3325, 0.0026, 0.5637], ["N", 0.1637, 0.1665, 0.5656], ["N", 0.3332, 0.5021, 0.566], ["N", 0.4956, 0.8328, 0.5642], ["N", 0.4981, 0.3397, 0.5642], ["N", 0.6699, 0.67, 0.5636], ["N", 0.8327, 0.0015, 0.5651], ["N", 0.6652, 0.1687, 0.5644], ["N", 0.829, 0.4962, 0.5644], ["N", 0.9984, 0.8344, 0.5653], ["N", 0.9997, 0.3372, 0.566], ["Ga", 0.1667, 0.6663, 0.5249], ["Ga", 0.3333, 0.0004, 0.5241], ["Ga", 0.1661, 0.1667, 0.5251], ["Ga", 0.3333, 0.5003, 0.5253], ["Ga", 0.4985, 0.8328, 0.5244], ["Ga", 0.4999, 0.3346, 0.5244], ["Ga", 0.6672, 0.6667, 0.524], ["Ga", 0.8339, 0.0004, 0.5248], ["Ga", 0.6667, 0.1672, 0.5244], ["Ga", 0.833, 0.499, 0.5245], ["Ga", 0.9999, 0.8339, 0.5249], ["Ga", 0.0003, 0.3345, 0.5254], ["N", 0.0, 0.5, 0.5113], ["N", 0.1667, 0.8333, 0.5113], ["N", 0.0, 0.0, 0.5113], ["N", 0.1667, 0.3333, 0.5113], ["N", 0.3333, 0.6667, 0.5113], ["N", 0.3333, 0.1667, 0.5113], ["N", 0.5, 0.5, 0.5113], ["N", 0.6667, 0.8333, 0.5113], ["N", 0.5, 0.0, 0.5113], ["N", 0.6667, 0.3333, 0.5113], ["N", 0.8333, 0.6667, 0.5113], ["N", 0.8333, 0.1667, 0.5113], ["Ga", 0.0, 0.5, 0.471], ["Ga", 0.1667, 0.8333, 0.471], ["Ga", 0.0, 0.0, 0.471], ["Ga", 0.1667, 0.3333, 0.471], ["Ga", 0.3333, 0.6667, 0.471], ["Ga", 0.3333, 0.1667, 0.471], ["Ga", 0.5, 0.5, 0.471], ["Ga", 0.6667, 0.8333, 0.471], ["Ga", 0.5, 0.0, 0.471], ["Ga", 0.6667, 0.3333, 0.471], ["Ga", 0.8333, 0.6667, 0.471], ["Ga", 0.8333, 0.1667, 0.471], ["N", 0.1667, 0.6667, 0.4578], ["N", 0.3333, 1.0, 0.4578], ["N", 0.1667, 0.1667, 0.4578], ["N", 0.3333, 0.5, 0.4578], ["N", 0.5, 0.8333, 0.4578], ["N", 0.5, 0.3333, 0.4578], ["N", 0.6667, 0.6667, 0.4578], ["N", 0.8333, 1.0, 0.4578], ["N", 0.6667, 0.1667, 0.4578], ["N", 0.8333, 0.5, 0.4578], ["N", 0.0, 0.8333, 0.4578], ["N", 1.0, 0.3333, 0.4578], ["Ga", 0.1667, 0.6667, 0.4175], ["Ga", 0.3333, 1.0, 0.4175], ["Ga", 0.1667, 0.1667, 0.4175], ["Ga", 0.3333, 0.5, 0.4175], ["Ga", 0.5, 0.8333, 0.4175], ["Ga", 0.5, 0.3333, 0.4175], ["Ga", 0.6667, 0.6667, 0.4175], ["Ga", 0.8333, 1.0, 0.4175], ["Ga", 0.6667, 0.1667, 0.4175], ["Ga", 0.8333, 0.5, 0.4175], ["Ga", 0.0, 0.8333, 0.4175], ["Ga", 1.0, 0.3333, 0.4175], ["N", 0.0, 0.5, 0.4043], ["N", 0.1667, 0.8333, 0.4043], ["N", 0.0, 0.0, 0.4043], ["N", 0.1667, 0.3333, 0.4043], ["N", 0.3333, 0.6667, 0.4043], ["N", 0.3333, 0.1667, 0.4043], ["N", 0.5, 0.5, 0.4043], ["N", 0.6667, 0.8333, 0.4043], ["N", 0.5, 0.0, 0.4043], ["N", 0.6667, 0.3333, 0.4043], ["N", 0.8333, 0.6667, 0.4043], ["N", 0.8333, 0.1667, 0.4043], ["Ga", 0.0, 0.5, 0.364], ["Ga", 0.1667, 0.8333, 0.364], ["Ga", 0.0, 0.0, 0.364], ["Ga", 0.1667, 0.3333, 0.364], ["Ga", 0.3333, 0.6667, 0.364], ["Ga", 0.3333, 0.1667, 0.364], ["Ga", 0.5, 0.5, 0.364], ["Ga", 0.6667, 0.8333, 0.364], ["Ga", 0.5, 0.0, 0.364], ["Ga", 0.6667, 0.3333, 0.364], ["Ga", 0.8333, 0.6667, 0.364], ["Ga", 0.8333, 0.1667, 0.364], ["N", 0.1667, 0.6667, 0.3508], ["N", 0.3333, 1.0, 0.3508], ["N", 0.1667, 0.1667, 0.3508], ["N", 0.3333, 0.5, 0.3508], ["N", 0.5, 0.8333, 0.3508], ["N", 0.5, 0.3333, 0.3508], ["N", 0.6667, 0.6667, 0.3508], ["N", 0.8333, 1.0, 0.3508], ["N", 0.6667, 0.1667, 0.3508], ["N", 0.8333, 0.5, 0.3508], ["N", 0.0, 0.8333, 0.3508], ["N", 1.0, 0.3333, 0.3508], ["H", 0.3333, 1.0, 0.3298], ["H", 0.1667, 0.1667, 0.3298], ["H", 0.3333, 0.5, 0.3298], ["H", 0.5, 0.8333, 0.3298], ["H", 0.6667, 0.6667, 0.3298], ["H", 0.6667, 0.1667, 0.3298], ["H", 0.8333, 0.5, 0.3298], ["H", 0.0, 0.8333, 0.3298], ["H", 1.0, 0.3333, 0.3298], ["Ga", 0.0034, 0.4982, 0.0013], ["Ga", 0.1699, 0.8303, 0.9987], ["Ga", 0.0044, 0.0026, 0.999], ["Ga", 0.1676, 0.3305, 0.0021], ["Ga", 0.3308, 0.6641, 0.002], ["Ga", 0.332, 0.1673, 0.9992], ["Ga", 0.5015, 0.4996, 0.0004], ["Ga", 0.6665, 0.83, 0.0004], ["Ga", 0.5025, 0.9982, 0.0007], ["Ga", 0.6734, 0.3345, 0.001], ["Ga", 0.8335, 0.6593, 0.9982], ["Ga", 0.8372, 0.1661, 0.9998], ["N", 0.165, 0.6647, 0.0145], ["N", 0.336, 0.0005, 0.0117], ["N", 0.1685, 0.1653, 0.0155], ["N", 0.3359, 0.4996, 0.0136], ["N", 0.4996, 0.8312, 0.0135], ["N", 0.5041, 0.3327, 0.0121], ["N", 0.6696, 0.6657, 0.0127], ["N", 0.834, 0.9982, 0.0123], ["N", 0.6672, 0.1645, 0.0132], ["N", 0.8377, 0.4992, 0.0145], ["N", 0.0011, 0.8311, 0.0107], ["N", 0.0017, 0.3309, 0.0144], ["Ga", 0.1657, 0.6664, 0.0541], ["Ga", 0.3334, 0.0003, 0.0528], ["Ga", 0.1667, 0.1663, 0.0543], ["Ga", 0.3336, 0.4997, 0.0538], ["Ga", 0.5001, 0.8332, 0.0537], ["Ga", 0.5002, 0.3328, 0.053], ["Ga", 0.6677, 0.6667, 0.0531], ["Ga", 0.8341, 0.0003, 0.053], ["Ga", 0.6669, 0.1666, 0.0535], ["Ga", 0.8343, 0.5007, 0.0539], ["Ga", 0.0, 0.833, 0.0522], ["Ga", 0.0002, 0.333, 0.054], ["N", 0.0, 0.5, 0.0667], ["N", 0.1667, 0.8333, 0.0667], ["N", 0.0, 0.0, 0.0667], ["N", 0.1667, 0.3333, 0.0667], ["N", 0.3333, 0.6667, 0.0667], ["N", 0.3333, 0.1667, 0.0667], ["N", 0.5, 0.5, 0.0667], ["N", 0.6667, 0.8333, 0.0667], ["N", 0.5, 0.0, 0.0667], ["N", 0.6667, 0.3333, 0.0667], ["N", 0.8333, 0.6667, 0.0667], ["N", 0.8333, 0.1667, 0.0667], ["Ga", 0.0, 0.5, 0.107], ["Ga", 0.1667, 0.8333, 0.107], ["Ga", 0.0, 0.0, 0.107], ["Ga", 0.1667, 0.3333, 0.107], ["Ga", 0.3333, 0.6667, 0.107], ["Ga", 0.3333, 0.1667, 0.107], ["Ga", 0.5, 0.5, 0.107], ["Ga", 0.6667, 0.8333, 0.107], ["Ga", 0.5, 0.0, 0.107], ["Ga", 0.6667, 0.3333, 0.107], ["Ga", 0.8333, 0.6667, 0.107], ["Ga", 0.8333, 0.1667, 0.107], ["N", 0.1667, 0.6667, 0.1202], ["N", 0.3333, 1.0, 0.1202], ["N", 0.1667, 0.1667, 0.1202], ["N", 0.3333, 0.5, 0.1202], ["N", 0.5, 0.8333, 0.1202], ["N", 0.5, 0.3333, 0.1202], ["N", 0.6667, 0.6667, 0.1202], ["N", 0.8333, 1.0, 0.1202], ["N", 0.6667, 0.1667, 0.1202], ["N", 0.8333, 0.5, 0.1202], ["N", 0.0, 0.8333, 0.1202], ["N", 1.0, 0.3333, 0.1202], ["Ga", 0.1667, 0.6667, 0.1605], ["Ga", 0.3333, 1.0, 0.1605], ["Ga", 0.1667, 0.1667, 0.1605], ["Ga", 0.3333, 0.5, 0.1605], ["Ga", 0.5, 0.8333, 0.1605], ["Ga", 0.5, 0.3333, 0.1605], ["Ga", 0.6667, 0.6667, 0.1605], ["Ga", 0.8333, 1.0, 0.1605], ["Ga", 0.6667, 0.1667, 0.1605], ["Ga", 0.8333, 0.5, 0.1605], ["Ga", 0.0, 0.8333, 0.1605], ["Ga", 1.0, 0.3333, 0.1605], ["N", 0.0, 0.5, 0.1737], ["N", 0.1667, 0.8333, 0.1737], ["N", 0.0, 0.0, 0.1737], ["N", 0.1667, 0.3333, 0.1737], ["N", 0.3333, 0.6667, 0.1737], ["N", 0.3333, 0.1667, 0.1737], ["N", 0.5, 0.5, 0.1737], ["N", 0.6667, 0.8333, 0.1737], ["N", 0.5, 0.0, 0.1737], ["N", 0.6667, 0.3333, 0.1737], ["N", 0.8333, 0.6667, 0.1737], ["N", 0.8333, 0.1667, 0.1737], ["Ga", 0.0, 0.5, 0.214], ["Ga", 0.1667, 0.8333, 0.214], ["Ga", 0.0, 0.0, 0.214], ["Ga", 0.1667, 0.3333, 0.214], ["Ga", 0.3333, 0.6667, 0.214], ["Ga", 0.3333, 0.1667, 0.214], ["Ga", 0.5, 0.5, 0.214], ["Ga", 0.6667, 0.8333, 0.214], ["Ga", 0.5, 0.0, 0.214], ["Ga", 0.6667, 0.3333, 0.214], ["Ga", 0.8333, 0.6667, 0.214], ["Ga", 0.8333, 0.1667, 0.214], ["N", 0.1667, 0.6667, 0.2272], ["N", 0.3333, 1.0, 0.2272], ["N", 0.1667, 0.1667, 0.2272], ["N", 0.3333, 0.5, 0.2272], ["N", 0.5, 0.8333, 0.2272], ["N", 0.5, 0.3333, 0.2272], ["N", 0.6667, 0.6667, 0.2272], ["N", 0.8333, 1.0, 0.2272], ["N", 0.6667, 0.1667, 0.2272], ["N", 0.8333, 0.5, 0.2272], ["N", 0.0, 0.8333, 0.2272], ["N", 1.0, 0.3333, 0.2272], ["H", 0.3333, 1.0, 0.2482], ["H", 0.1667, 0.1667, 0.2482], ["H", 0.3333, 0.5, 0.2482], ["H", 0.5, 0.8333, 0.2482], ["H", 0.6667, 0.6667, 0.2482], ["H", 0.6667, 0.1667, 0.2482], ["H", 0.8333, 0.5, 0.2482], ["H", 0.0, 0.8333, 0.2482], ["H", 1.0, 0.3333, 0.2482], ["O", 0.5507, 0.5612, 0.6158], ["O", 0.7505, 0.1495, 0.7417], ["O", 0.5289, 0.9736, 0.9615], ["O", 0.6959, 0.0482, 0.7874], ["Mg", 0.9299, 0.6513, 0.6897], ["B", 0.8546, 0.3393, 0.9611], ["B", 0.5419, 0.9276, 0.7843], ["O", 0.5375, 0.8523, 0.7102], ["O", 0.4966, 0.4407, 0.7259], ["B", 0.2106, 0.9216, 0.7725], ["O", 0.842, 0.0133, 0.6484], ["O", 0.2928, 0.1804, 0.9632], ["O", 0.4611, 0.0046, 0.7283], ["B", 0.7521, 0.4953, 0.947], ["O", 0.486, 0.3251, 0.652], ["O", 0.3153, 0.6467, 0.6168], ["B", 0.0221, 0.698, 0.8782], ["O", 0.3571, 0.4986, 0.9232], ["B", 0.594, 0.3575, 0.7809], ["O", 0.0182, 0.1697, 0.8214], ["Mg", 0.6737, 0.9203, 0.6807], ["O", 0.823, 0.9052, 0.7469], ["O", 0.1892, 0.655, 0.9254], ["Mg", 0.5992, 0.2954, 0.9009], ["O", 0.0409, 0.0603, 0.9632], ["Mg", 0.7342, 0.9625, 0.8205], ["O", 0.8867, 0.0683, 0.9023], ["B", 0.4512, 0.6921, 0.8114], ["B", 0.7728, 0.074, 0.6358], ["B", 0.0445, 0.3024, 0.8264], ["B", 0.5038, 0.9093, 0.7311], ["O", 0.0039, 0.993, 0.6174], ["B", 0.956, 0.455, 0.8376], ["O", 0.5244, 0.8666, 0.7569], ["O", 0.9184, 0.1319, 0.7681], ["B", 0.7092, 0.1403, 0.8658], ["B", 0.9265, 0.0249, 0.755], ["O", 0.1727, 0.3107, 0.9641], ["O", 0.1521, 0.3181, 0.6164], ["O", 0.6204, 0.3304, 0.6153], ["O", 0.7238, 0.4632, 0.7818], ["O", 0.3198, 0.0584, 0.7693], ["O", 0.8104, 0.6154, 0.9618], ["O", 0.7155, 0.5913, 0.842], ["O", 0.1772, 0.4165, 0.8233], ["B", 0.8372, 0.1773, 0.7181], ["O", 0.8371, 0.0732, 0.704], ["O", 0.1378, 0.7998, 0.8929], ["O", 0.2189, 0.6483, 0.661], ["B", 0.597, 0.6925, 0.6271], ["O", 0.7035, 0.4629, 0.9222], ["Mg", 0.6654, 0.5009, 0.6382], ["O", 0.702, 0.0277, 0.8569], ["B", 0.1685, 0.1796, 0.9616], ["O", 0.4584, 0.2124, 0.7203], ["O", 0.7381, 0.7873, 0.6965], ["O", 0.4865, 0.5942, 0.8092], ["Mg", 0.3389, 0.4032, 0.7988], ["O", 0.2095, 0.9516, 0.6563], ["B", 0.519, 0.9572, 0.6361], ["Mg", 0.6355, 0.7804, 0.7347], ["O", 0.3216, 0.6672, 0.8218], ["O", 0.6885, 0.7491, 0.8741], ["Mg", 0.1681, 0.455, 0.9384], ["B", 0.1167, 0.6782, 0.9058], ["B", 0.3896, 0.0684, 0.7213], ["O", 0.7531, 0.8039, 0.8263], ["O", 0.0078, 0.5185, 0.6837], ["B", 0.1777, 0.1728, 0.7555], ["O", 0.8353, 0.6379, 0.6151], ["B", 0.783, 0.1116, 0.7657], ["B", 0.1542, 0.501, 0.7694], ["O", 0.2633, 0.1769, 0.6721], ["O", 0.7401, 0.3657, 0.9632], ["B", 0.9488, 0.6307, 0.6254], ["B", 0.2282, 0.7107, 0.9521], ["B", 0.9598, 0.0063, 0.6421], ["O", 0.9041, 0.73, 0.7879], ["Mg", 0.6964, 0.6471, 0.7972], ["O", 0.8175, 0.1612, 0.6149], ["O", 0.017, 0.825, 0.7101], ["O", 0.9357, 0.3207, 0.8343], ["B", 0.7009, 0.6932, 0.6756], ["B", 0.7184, 0.7235, 0.8492], ["B", 0.4341, 0.4998, 0.942], ["B", 0.1892, 0.3736, 0.6415], ["O", 0.7468, 0.6015, 0.6724], ["O", 0.4479, 0.9745, 0.7907], ["B", 0.0089, 0.8533, 0.7954], ["B", 0.537, 0.4959, 0.7519], ["O", 0.6156, 0.6297, 0.7577], ["B", 0.4442, 0.0892, 0.7824], ["B", 0.5986, 0.9036, 0.9502], ["Mg", 0.7138, 0.9132, 0.8905], ["B", 0.3192, 0.7097, 0.6408], ["O", 0.1467, 0.8818, 0.7973], ["O", 0.6503, 0.8344, 0.9624], ["O", 0.0899, 0.5662, 0.8367], ["O", 0.599, 0.9416, 0.9226], ["O", 0.4976, 0.0099, 0.6135], ["B", 0.9648, 0.1952, 0.9076], ["Mg", 0.9262, 0.9452, 0.7074], ["B", 0.486, 0.2675, 0.6258], ["O", 0.2907, 0.6442, 0.9648], ["B", 0.4163, 0.2985, 0.8523], ["O", 0.7119, 0.2416, 0.8773], ["B", 0.8342, 0.5881, 0.8465], ["O", 0.313, 0.3941, 0.6535], ["Mg", 0.9079, 0.5741, 0.7641], ["O", 0.6364, 0.8112, 0.6131], ["O", 0.4888, 0.3918, 0.7734], ["B", 0.9359, 0.4435, 0.7082], ["O", 0.8939, 0.5171, 0.7234], ["O", 0.6155, 0.7075, 0.6558], ["O", 0.0596, 0.0614, 0.7446], ["O", 0.1468, 0.8353, 0.7501], ["O", 0.1808, 0.838, 0.6139], ["O", 0.2784, 0.2535, 0.738], ["O", 0.9465, 0.7073, 0.8579], ["O", 0.6477, 0.0309, 0.6505], ["O", 0.4667, 0.2934, 0.8751], ["B", 0.1999, 0.5534, 0.8274], ["B", 0.1359, 0.8389, 0.6392], ["B", 0.1385, 0.8833, 0.724], ["O", 0.4273, 0.8374, 0.6492], ["O", 0.101, 0.3993, 0.6575], ["O", 0.2554, 0.4791, 0.7687], ["O", 0.3624, 0.2988, 0.8296], ["O", 0.5421, 0.8316, 0.8049], ["O", 0.8258, 0.2057, 0.9631], ["B", 0.3507, 0.298, 0.6588], ["O", 0.0021, 0.5756, 0.8917], ["O", 0.5092, 0.5053, 0.9624], ["O", 0.9209, 0.3147, 0.7107], ["B", 0.0666, 0.1129, 0.8017], ["O", 0.1975, 0.8042, 0.9623], ["O", 0.9878, 0.4536, 0.963], ["B", 0.1098, 0.5186, 0.6664], ["O", 0.8438, 0.4726, 0.8398], ["O", 0.5273, 0.1264, 0.9233], ["B", 0.5465, 0.0318, 0.933], ["O", 0.553, 0.2205, 0.7862], ["O", 0.9946, 0.972, 0.8], ["O", 0.3624, 0.1856, 0.6141], ["O", 0.2527, 0.9964, 0.7131], ["B", 0.4085, 0.2976, 0.7277], ["O", 0.0137, 0.7211, 0.6485], ["O", 0.176, 0.2006, 0.7838], ["O", 0.9891, 0.5421, 0.6163], ["O", 0.0431, 0.3234, 0.9115], ["O", 0.0522, 0.5209, 0.7723], ["B", 0.1716, 0.0428, 0.665], ["O", 0.0286, 0.0044, 0.6664]]}, "definitions": "The barrier for holes is the channel's valence edge less the insulator's, and that for electrons is the insulator's conduction edge less the channel's. By our own rule, the glass's valence edge passes over one filled level for every 20 anions, which in oxides usually puts it 0.2 to 0.7 eV under the highest, and with nitrogen can put it further. Its conduction edge passes over up to as many empty levels that are spread over fewer than ten atoms.", "run_times": ["r²SCAN and HSE06 on the channel's crystal (4 atoms): 11 s on 16 vCPUs (Intel Xeon).", "melt, quench and vibrations of the glass with PET-MAD, 6 runs (132 atoms): 3,527 to 3,620 s each on 4 vCPUs (AMD EPYC).", "r²SCAN relaxation of the glass in the DFT code, 6 runs (132 atoms): 134 to 739 s each on 16 vCPUs (AMD EPYC, Intel Xeon).", "levels of the glass in the DFT code, once with HSE06 and twice with dielectric-dependent PBE0, 6 runs (132 atoms): 233 to 580 s each on 16 vCPUs (AMD EPYC, Intel Xeon).", "melt and quench of the insulator on the channel with PET-MAD, 10 runs (321 atoms): 1,649 to 3,174 s each on 16 vCPUs (AMD EPYC, Intel Xeon).", "r²SCAN relaxation of the stack in the DFT code, 10 runs (411 atoms): 580 to 1,774 s each on 16 vCPUs (Intel Xeon)."]}